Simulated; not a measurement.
{"formula": "Hf6CoIr5", "space_group": "P2/m", "property": "Bader charges", "method": {"name": "r²SCAN, with Bader's analysis of the density", "program": "our DFT code", "known_error": "In our tests on over 100 crystals, our DFT code's and VASP's mean charges of an element differed by 0.01 e in the median, and by about 0.3 e at most, in perchlorates, where our DFT code's match a calculation with all the electrons."}, "notes": ["Sites are numbered by element in the order of the structure's list, and are given only where an element's atoms differ by 0.05 e or more.", "A Bader charge is not an oxidation state: in a salt it's usually smaller, and in an alloy it also counts how the atoms share the space.", "Our own script averages the atoms' charges, and gives any maximum of the density on a bond between two like atoms of a non-metal or metalloid to those atoms.", "Electrons between the atoms, as in an electride, count as an atom's unless the density has a maximum there.", "The values leave out spin–orbit coupling.", "The remaining notes are on the crystal's structure and ground state.", "r²SCAN puts the magnetic metals Cr, Fe and Co too low in energy beside many of their compounds, so one that has been made can seem unstable, most of all where that element is among its competing phases.", "r²SCAN can give a metal moments that are too large, or that the real one lacks, and can choose the wrong order."], "structure": {"cell": {"a": 4.729, "b": 6.183, "c": 7.337, "beta": 105.72}, "sites": [["Hf", "2i", 0, 0.2478, 0], ["Hf", "4o", 0.3594, 0.2496, 0.6647], ["Co", "1d", 0.5, 0, 0], ["Ir", "1e", 0.5, 0.5, 0], ["Ir", "2m", 0.12, 0, 0.3188], ["Ir", "2n", 0.1171, 0.5, 0.3205]], "relaxed_in": "r²SCAN", "starting_structure": "a calculated one from the Alexandria database"}, "values": {"mean_charges_e": {"Hf": 1.69, "Co": -0.69, "Ir": -1.9}, "charges_of_unlike_sites_e": {"Ir1": -1.99, "Ir2": -2.02, "Ir3": -1.73}, "mean_basin_volumes_Å3": {"Hf": 12.6, "Co": 15.8, "Ir": 23.0}}, "ground_state": {"method": "r²SCAN", "program": "our DFT code", "energy_above_hull_meV_per_atom": 62, "magnetic_order": "antiferromagnetic"}, "run_times": {"this_property": ["Our DFT code, r²SCAN single point with Bader charges (24 atoms, 240 k-points, spin-polarised): 4.9 min on 16 vCPUs (Intel Xeon)."]}}